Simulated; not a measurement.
{"formula": "Sr2ZnTe2F2", "space_group": "P-4m2", "property": "Seebeck coefficient against doping and temperature", "of": {"carriers": "holes"}, "method": {"name": "Boltzmann equation at a constant relaxation time, on r²SCAN's bands with spin–orbit coupling", "program": "The DFT code and BoltzTraP2 26.3.1", "known_error": "In our only tests with gaps over 1 eV in r²SCAN, on three oxides and TiCoSb, whose gaps reach 2.2 eV, it fell short of all 14 measured coefficients, typically by a third. Our checks add no k-points between the lines that a note describes, so a value can occasionally be off by several times what they show, above all where many bands cross near an edge, as in a supercell."}, "notes": ["Each mass is that of one parabolic band with as many holes and the same conductivity or Seebeck coefficient.", "While one sign of carrier conducts, the coefficient depends on how the relaxation time changes with energy, and not on its length. The second set of values has scattering in proportion to the density of states, which in doped crystals missed measurements by more, nearly always falling short, and sometimes had the wrong sign.", "Doping only moves the Fermi level in the static crystal's bands, which is crude at 10²¹ per cm³. Phonon drag and polarons are left out, and whether the crystal can be so doped or so heated isn't calculated.", "The remaining notes are on the crystal's structure and ground state.", "The gap in r²SCAN is typically 20 to 30% too narrow, by our tests.", "With spin–orbit coupling a gap in r²SCAN is usually too narrow, so it needn't be nearer the real one than the gap without."], "caution": "Some of these results are doubtful; see the notes after them.", "structure": {"cell": {"a": 4.24, "c": 9.348}, "sites": [["Sr", "2g", 0, 0.5, 0.3569], ["Zn", "1a", 0, 0, 0], ["Te", "2g", 0, 0.5, 0.8273], ["F", "1c", 0.5, 0.5, 0.5], ["F", "1d", 0, 0, 0.5]], "relaxed_in": "r²SCAN", "starting_structure": "a calculated one from the Open Quantum Materials Database"}, "values": {"net_doping_per_cm3": [1e+18, 1e+19, 1e+20, 1e+21], "seebeck_coefficient_microvolt_per_K": {"300 K": [520, 324, 149, 104], "600 K": [669, 472, 287, 141], "900 K": [738, 540, 346, 164]}, "seebeck_coefficient_with_scattering_by_density_of_states_microvolt_per_K": {"300 K": [475, 278, 89, 49], "600 K": [571, 373, 184, 94], "900 K": [653, 456, 265, 132]}, "seebeck_coefficient_by_axis_microvolt_per_K": {"a": {"300 K": [520, 324, 149, 104], "600 K": [669, 472, 287, 141], "900 K": [738, 540, 346, 164]}, "c": {"300 K": [null, null, 89, null], "600 K": [599, 404, 238, null], "900 K": [716, 519, 332, 184]}}, "conductivity_over_relaxation_time_1e18_per_ohm_m_s": {"300 K": [0.037, 0.36, 3.2, 25], "600 K": [0.029, 0.29, 2.8, 25], "900 K": [0.026, 0.26, 2.6, 24]}, "conductivity_over_relaxation_time_by_axis_1e18_per_ohm_m_s": {"a": {"300 K": [0.055, 0.54, 4.9, 38], "600 K": [0.044, 0.43, 4.2, 37], "900 K": [0.039, 0.39, 3.8, 36]}, "c": {"300 K": [null, null, 0.01, null], "600 K": [0.0001, 0.00098, 0.0081, null], "900 K": [7.2e-05, 0.00071, 0.0068, 0.057]}}, "fermi_level_below_the_valence_band_top_eV": {"300 K": [-0.1, -0.03, 0.04, 0.18], "600 K": [-0.26, -0.14, -0.01, 0.15], "900 K": [-0.45, -0.27, -0.09, 0.13]}, "conductivity_mass_in_electron_masses": {"300 K": [0.77, 0.78, 0.87, 1.1], "600 K": [0.97, 0.97, 1.0, 1.1], "900 K": [1.1, 1.1, 1.1, 1.2]}, "seebeck_mass_in_electron_masses": {"300 K": [1.2, 1.2, 1.3, 3.8], "600 K": [1.9, 2.0, 2.1, 2.8], "900 K": [2.2, 2.2, 2.3, 2.3]}, "highest_power_factor_over_relaxation_time_1e10_W_per_m_K2_s": {"300 K": 28, "600 K": 49, "900 K": 64}, "doping_at_that_power_factor_per_cm3": {"300 K": 1e+21, "600 K": 1e+21, "900 K": 1e+21}, "seebeck_coefficient_at_that_power_factor_microvolt_per_K": {"300 K": 104, "600 K": 143, "900 K": 167}, "gap_of_these_bands_eV": 2.07}, "ground_state": {"method": "r²SCAN", "program": "dft", "energy_above_hull_meV_per_atom": 26, "magnetic_order": "none"}, "notes_on_the_results": {"notes": ["The bands have a gap of 2.07 eV, against a gap of 2.28 eV without spin–orbit coupling.", "Within 0.3 eV of their top, the valence bands have maxima at Γ (one valley).", "The sums count the calculated bands' states within 1.2 eV of the band edges, with BoltzTraP2's limit on the Fermi function's argument (fd._FD_XMAX) set to 60. For the second set, our script finds the mean squared velocity at each energy in bins of 0.005 meV, on up to eight randomly shifted k-meshes.", "BoltzTraP2 interpolated the bands from 857 k-points that symmetry leaves distinct, and misses further points near the edges by about 1 meV. The crystal's lattice planes lie up to 9.3 Å apart, so each k-point near a band edge was put on a line of 16 across the zone, at right angles to those planes. As a check, the sums were repeated with lines of half as many, and with a Fourier series that is smoother from one line to the next, each time with other random shifts. That changes the given tables of Seebeck coefficients and conductivities by 5% or less, with a coefficient's size taken as at least 86 μV/K and at most 500. Any that it changes by over 5%, or doesn't give, is null, as is an axis's coefficient wherever its conductivity is. So is any mass or power factor that rests on one, or itself changes by over 10%, or whose best doping isn't settled.", "The values without an axis are for grains of all orientations side by side. It can conduct under 5% as well along c as it does at best, so the coefficient there is of little use.", "The highest power factor is sought among the dopings of 10¹⁷ to 10²¹ per cm³ that give the coefficient the carriers' own sign, and leave the Fermi level within 0.5 eV of the gap. At 300 K it is still rising at one of those limits."]}, "run_times": {"this_property": ["r²SCAN+SOC single point with band energies, 3 runs (7 atoms, 64 k-points): from 13 s (bands at 40 k-points) to 51 s (bands at 181 k-points) on 16 vCPUs (Intel Xeon), summing to 96 s.", "r²SCAN+SOC single point with band energies, 3 runs (7 atoms, 64 k-points): from 4.0 min (bands at 189 k-points) to 5.9 min (bands at 190 k-points) on 4 vCPUs (Intel Xeon), summing to 15 min.", "BoltzTraP2, band interpolation and Boltzmann transport, 3 runs (7 atoms, 12 bands): from 23 s (857 irreducible k-points) to 29 s (452 irreducible k-points) on 4 vCPUs (AMD EPYC), summing to 80 s.", "BoltzTraP2, band interpolation and search for valleys (7 atoms, 12 bands, 295 irreducible k-points): 3 s on 4 vCPUs (AMD EPYC).", "Together these used 91 vCPU-minutes."]}}